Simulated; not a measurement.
{"formula": "La2NSeF", "space_group": "C2/m", "property": "band gap under pressure", "method": {"name": "r²SCAN, from cells of slightly less and more volume with the shape and atoms relaxed, at 0 K", "program": "dft", "known_error": "In our tests of r²SCAN on nine mostly stiff crystals without moments, the gap's dE/d ln V was on average 1.0 eV from the measured one and its dE/dP 7 meV per GPa, though a soft crystal's error per GPa can be many times that."}, "notes": ["The remaining notes are on the crystal's structure and ground state.", "The gap in r²SCAN is typically 20 to 30% too narrow, by our tests."], "caution": "Some of these results are doubtful; see the notes after them.", "values": {"gap_slope_with_pressure_meV_per_GPa": 27.2, "gap_slope_with_log_volume_eV": -1.63, "least_direct_gap_slope_with_log_volume_eV": null, "hydrostatic_bulk_modulus_GPa": 59.8}, "structure": {"cell": {"a": 13.559, "b": 4.073, "c": 9.865, "beta": 125.72}, "sites": [["La", "4i", 0.0628, 0, 0.3286], ["La", "4i", 0.3414, 0, 0.9184], ["N", "4i", 0.4609, 0, 0.8178], ["Se", "4i", 0.3163, 0, 0.3645], ["F", "4i", 0.1541, 0, 0.9294]], "relaxed_in": "r²SCAN", "starting_structure": "a calculated one from the Alexandria database"}, "ground_state": {"method": "r²SCAN", "program": "dft", "energy_above_hull_meV_per_atom": 16, "band_gap_eV": 2.38, "magnetic_order": "none"}, "notes_on_the_results": {"notes": ["With 2% less and more volume (steps of 0.02 in ln V), and the shape and atoms relaxed, the pressure changes by +1.27 and −1.12 GPa, which is a bulk modulus of 59.8 GPa. Each 1% of volume changes a by 0.55%, b by 0.28% and c by 0.43%, and the angles too.", "The r²SCAN gap changes by +32 meV when squeezed and by −33 meV when stretched, so dE/d ln V is −1.63 eV and dE/dP is 27.2 meV per GPa.", "The least direct gap changes by +6 meV when squeezed and by −21 meV when stretched. Those make no single slope. The squeezed side alone gives a dE/d ln V of −0.29 eV and the stretched side −1.07, and neither counts as a result."]}, "run_times": {"this_property": ["r²SCAN relaxation in a fixed cell, 7 runs (10 atoms, 200 k-points): from 11 s (4 steps) to 21 s (5 steps) on 16 vCPUs (AMD EPYC), summing to 2.1 min.", "r²SCAN single point with band energies, 3 runs (10 atoms, 48 k-points, bands at 64 k-points): 14 to 22 s each on 4 vCPUs (AMD EPYC), summing to 51 s.", "Together these used 37 vCPU-minutes."]}}